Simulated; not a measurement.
{"formula": "CoTiO3", "space_group": "R-3", "property": "the optical frequencies, with the atoms that move in each", "method": {"name": "lattice dynamics at Γ, starting from the crystal as relaxed in HSE06+D3", "program": "our DFT code", "run_in": "HSE06+D3", "as_run": ["Our DFT code calculated the vibrations at Γ by perturbation theory in HSE06+D3, for the relaxed crystal, in its magnetic order. The force constants come from a coarser k-mesh than usual, on which soft polar vibrations come out too soft."], "in_general": "The harmonic frequencies at the zone centre of the primitive cell are calculated in the ground state's own method and magnetic order, for a metal or an insulator. They leave out the longitudinal shift, anharmonicity and the rest of the zone, so they can't show that a crystal is stable. Against 15 or more crystals' measurements, r²SCAN's and HSE06's highest frequency was typically 2 or 3% off, more if soft. Our DFT code gives the force constants, or VASP the forces on displaced atoms, from which our own scripts take them. The scripts impose the crystal's symmetry and the acoustic sum rule, and find the modes."}, "notes": ["Our DFT code calculated the vibrations at Γ by perturbation theory in HSE06+D3, for the relaxed crystal, in its magnetic order. The force constants come from a coarser k-mesh than usual, on which soft polar vibrations come out too soft."], "caution": "Some of these results are doubtful; see the notes after them.", "values": {"lowest_optical_vibration_at_Γ_in_cm⁻¹": 173, "highest_vibration_at_Γ_without_the_longitudinal_shift_in_cm⁻¹": 728}, "structure": {"cell": {"a": 5.027, "c": 13.757}, "sites": [["Co", "6c", 0, 0, 0.1436], ["Ti", "6c", 0, 0, 0.3547], ["O", "18f", 0.018, 0.3719, 0.9209]], "relaxed_in": "HSE06+D3", "starting_structure": "a measured one from the Crystallography Open Database"}, "notes_on_the_results": {"notes": ["Optical vibrations at Γ in cm⁻¹, each with the element that has the largest share of its kinetic energy: 173 (87% Co), 218 (×2, 88% Co), 239 (×2, 48% Co), 243 (52% Co), 251 (86% Ti), 280 (×2, 93% O), 311 (×2, 76% O), 347 (×2, 53% Ti), 396 (99% O), 397 (58% O), 436 (×2, 93% O), 482 (×2, 68% O), 495 (99% O), 517 (71% O), 531 (×2, 87% O), 628 (×2, 88% O), 712 (95% O), 728 (99% O). In a polar crystal these are the transverse frequencies.", "Each element's frequency in cm⁻¹, if one of its atoms moved in every primitive cell, all in step, with the other atoms held, as a root mean square over sites and directions: Co 219, Ti 350 and O 471. The root mean square of all the frequencies at Γ, with the three acoustic ones as zero, is 409 cm⁻¹."], "on_the_method": {"caveats": ["D3's coefficients change steeply with this crystal's size, which may have given it a false cell, energy, modulus or magnetic order."]}}, "run_times": {"this_calculation": ["Our DFT code, HSE06+D3 DFPT Γ-point phonons with their ground state (20 atoms, 25 k-points, spin-polarised): 72 min on 32 vCPUs (Intel Xeon)."]}}